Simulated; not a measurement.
{"film": "amorphous In–Ga–Zn oxide (In:Ga:Zn = 1:3:2)", "defect": "one added H", "method": "Plane-wave PAW DFT in VASP 6.6.1, with the potentials In_d, Ga_d_GW, Zn, O and H, at 450 eV, in a periodic amorphous cell of about 72 metal atoms, made self-consistent at the one k-point (¼, ¼, ¼). Each run begins with a rough one in PBEsol, which in a charged cell gives a BRMIX warning, as it starts from neutral atoms. Every run is a single point at a structure that r²SCAN relaxed in our DFT code, in a cell that a learned potential had quenched. A defect's structure is a minimum from a search about one site. It needn't be the lowest there, nor its charge the stable one. The cell has one defect for about 100 O, and a uniform background cancels any charge. Its O are matched to the perfect film's by the least movement, which also names any vacant site, and a distance from the defect is from the nearest of that site and its H. r²SCAN and LAK are meta-GGAs, and HSE06 is a screened hybrid. A shift is a core electron's binding energy, as XPS sees it, less its element's mean in the perfect cell. An initial-state shift has no hole, and is that of the depth of r²SCAN's 1s level, for the metals too. A shift with the hole comes from the cost in total energy of taking an electron from one atom's O 1s, In 3d, Ga 2p or Zn 2p shell and out of the cell, while the valence electrons relax, without spin, and the atoms and the other core electrons are held. That cost less the 1s level's depth is set against its mean over eight O, or two atoms of that metal, drawn at random from the perfect cell, and the difference is added to the initial-state shift. A defect's cell is aligned with the perfect one on the levels of the half of the atoms that lie furthest from the defect. The atoms described are any hydroxyl's O, the nearest metal to any H on metal and, where electrons are trapped, the nearby metal or pair of metals whose spheres gain most s electrons in r²SCAN. Beside an H, those must also match the metals that hold the electrons in our DFT code. If that leaves no O or no metal, the most changed one is added, which is that within 4 Å whose 1s level the defect moves most, up or down. In, Ga and Zn count as bonded to O within 2.65, 2.35 and 2.5 Å, and to H within 2.45, 2.2 and 2.25, and H to O within 1.3.", "film's_making": "The film is modelled by 8 cubic, periodic and stoichiometric cells of 168 atoms, with no surface and no hydrogen of their own. A learned potential cooled each from a melt, at 10 K/ps from 1,900 to 700 K, at no pressure. r²SCAN relaxed the cells to zero pressure, though a cube keeps a shear stress of about 1 GPa, and aged them: it put a vacancy (neutral, and +2) or a proton at each O, or a hydride beside each metal atom, relaxed, undid that and relaxed again, and kept any form that was over 0.04 eV lower with no O–O or metal–metal bond. A wider search can still find lower ones. A sputtered or ALD film isn't made so, and its structure may differ.", "known_errors": "An initial-state shift can have the wrong sign beside a defect: in our first 450 or so defects, r²SCAN's hole added 0.4 to 1.0 eV at a hydroxyl, and took 0.3 to 1.0 eV from a metal with trapped electrons, 0.2 ± 0.1 from a hydride's metal and 0.1 ± 0.2 from an O beside a vacancy. Beside a charged defect that was alone, with no free carriers, the shifts would be roughly 0.2 eV higher for each positive charge and lower for each negative one, which can be 100% of them, and that isn't added. The few drawn atoms leave the zero of the shifts with a hole unsure by about 0.04 eV, or 8% of a shift of 0.5 eV. In five defects' cells, a cutoff of 600 eV or four k-points moved r²SCAN's shifts by at most 0.01 eV, or 2% of their mean size. Between gases, such shifts were within about 5% of those of PySCF with all electrons, though each metal had only two or three gases. No larger cell was tried, and no second code has repeated a film.", "lab_check": "Against hydroxyls' measured O 1s shifts in eight crystalline hydroxides and oxyhydroxides, r²SCAN's were 14% (0.16 eV) off on average, mostly too small, which passes our bar of 25%. LAK's and HSE06's were 12% off. In amorphous InGaZnO₄, ZnGa₂O₄ and ZnAl₂O₄, seven separations of O 1s from a metal's line, less the same in that metal's own oxide, were 92% (0.23 eV) off in r²SCAN, which misses that bar, though the sources themselves scatter by 0.1 to 0.3 eV. The shifts of metal–metal bonds in GaSe and InSe had the right sign and were 33% too small, but are too few for a test. No shift at a vacancy or a hydride was checked.", "series": "XPS shifts: added H atoms in amorphous In–Ga–Zn oxide (In:Ga:Zn = 1:3:2)", "cell": {"name": "cell 5, site 78", "atoms_with_no_defect": "In12 Ga36 Zn24 O96", "side_Å": 12.89, "film's_density_g/cm³": 5.48}, "charge": "−1", "hydrogen_is": "a hydroxyl", "atoms_within_4_Å_of_the_defect_or_described_below,_by_their_numbers_in_this_cell,_xyz_in_Å": "H 168: 0.00 0.00 0.00; O 145: 0.26 -0.57 0.74; O 136: 0.22 2.13 -0.63; Zn 61: -1.08 -1.51 1.90; Ga 35: 1.13 -2.47 0.26; Ga 23: -0.55 2.68 0.98; In 2: 2.28 0.32 1.81; O 97: 0.72 1.74 2.30; O 108: 2.85 0.84 -0.21; O 143: 1.96 -1.77 -1.46; Ga 31: 1.86 2.04 -1.53; In 3: -1.11 -2.61 -1.44; O 128: -1.82 -0.74 -2.57; O 107: -3.23 0.32 -0.08; O 156: 2.58 -1.67 1.23; O 158: -1.81 1.90 2.40; Ga 45: 3.26 -0.49 -1.41; O 167: 0.00 -3.11 1.83; Ga 28: -0.54 0.97 3.48; O 78: -0.37 -0.83 3.56; In 6: -3.06 0.90 -2.14; O 137: -2.97 -1.53 2.14; Ga 37: -3.72 -1.37 0.44", "about_this_form": ["Its H is bonded as at charge +1, and metals nearby trap the two further electrons. Except in Ga-rich films with no In, such forms nearly always lie over their site's form at +1 in HSE06, even with the Fermi level at the conduction edge."], "atoms": [{"line": "O 1s of atom 145", "is": "a hydroxyl's O", "neighbours_(and_how_many_O_each_metal_has)": "Zn at 2.00 Å (4 O), Ga at 2.14 Å (5 O), In at 2.46 Å (6 O); H at 0.970 Å", "from_the_defect_Å": 0.97, "in_the_perfect_film": "Ga at 1.82 Å (4 O), Zn at 1.94 Å (4 O), In at 2.08 Å (5 O)", "moved_from_there_Å": 1.83, "initial-state_shift_in_r²SCAN_eV": 0.5, "of_which_the_change_from_the_perfect_film_eV": 0.49, "shift_with_the_hole_eV": {"r²SCAN": 0.92, "LAK": 1.0, "HSE06": 0.9}}, {"line": "In 3d of atom 3", "is": "a metal with a share of the trapped electrons", "neighbours": "O at 2.28, 2.30, 2.31 and 2.40 Å; nearest metal Ga at 2.81 Å", "from_the_defect_Å": 3.18, "in_the_perfect_film": "O at 2.08, 2.14, 2.16, 2.19 and 2.20 Å; nearest metal Ga at 2.98 Å", "moved_from_there_Å": 0.49, "s_electrons_gained_in_r²SCAN": 0.27, "initial-state_shift_in_r²SCAN_eV": 0.26, "of_which_the_change_from_the_perfect_film_eV": -0.17, "shift_with_the_hole_eV": {"r²SCAN": -0.34, "LAK": -0.33, "HSE06": -0.4}}], "other_atoms_within_4_Å": {"columns": "the atom (and its neighbours), its distance from the defect in Å, its initial-state shift in r²SCAN, and the change in that from the perfect film, in eV", "rows": ["O 136 (Ga3) 2.24 -0.23 0.10", "Zn 61 (4 O) 2.66 0.12 0.35", "Ga 35 (5 O, was 4 O) 2.73 0.23 -0.04", "Ga 23 (5 O) 2.91 0.38 0.20", "In 2 (6 O) 2.93 0.08 -0.06", "O 97 (In2Ga2) 2.97 0.61 0.21", "O 108 (In2Ga2) 2.97 0.44 -0.03", "O 143 (Ga3) 3.02 0.33 -0.41", "Ga 31 (5 O) 3.15 0.21 0.04", "O 128 (In2Ga) 3.24 -0.17 -0.23", "O 107 (InGaZn) 3.25 0.29 0.04", "O 156 (InGa2) 3.31 -0.31 -0.39", "O 158 (Ga2Zn2) 3.56 0.99 0.06", "Ga 45 (4 O) 3.58 0.30 -0.12", "O 167 (GaZn3, was Zn4) 3.61 -0.40 0.26", "Ga 28 (4 O) 3.65 0.67 0.08", "O 78 (GaZn3, was InGaZn2) 3.68 -0.03 0.18", "In 6 (5 O) 3.84 0.24 0.01", "O 137 (Ga2Zn) 3.97 0.24 0.01", "Ga 37 (4 O) 3.98 0.26 -0.06"]}, "initial-state_shifts_in_r²SCAN_of_the_cell's_95_O_other_than_a_hydroxyl's": {"mean_change_from_the_perfect_film_of_the_11_within_4_Å_eV": -0.02, "greatest_eV": {"here": 0.99, "at_the_same_sites_in_the_perfect_film": 1.03}, "number_over_+0.8_eV": {"here": 2, "at_the_same_sites_in_the_perfect_film": 2}}, "rough_addition_to_the_shifts_beside_the_defect_if_it_were_alone,_with_no_background_or_free_carriers,_as_a_point_charge_in_the_film's_calculated_static_permittivity_eV": -0.23, "mean_seconds_for_one_hole_on_16_vCPUs,_with_the_last_two_starting_from_r²SCAN's_orbitals": {"the start in PBEsol": 306, "r²SCAN": 470, "LAK": 513, "HSE06": 3204}, "run_times": ["r²SCAN ground state, with core levels and field gradients, in VASP, 2 runs (168 to 169 atoms): 504 to 777 s each on 16 vCPUs (AMD EPYC, Intel Xeon).", "single points with a core hole in r²SCAN, then LAK, then HSE06, in VASP, 2 runs (169 atoms): 3,734 to 5,254 s each on 16 vCPUs (AMD EPYC).", "LAK ground state, with core levels and field gradients, in VASP (169 atoms): 807 s on 16 vCPUs (AMD EPYC).", "HSE06 ground state, with core levels and field gradients, in VASP (169 atoms): 3,437 s on 16 vCPUs (AMD EPYC)."]}